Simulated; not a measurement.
{"formula": "Ag3Cl8", "space_group": "C2/m", "property": "electric field gradients and quadrupole couplings", "method": {"name": "r²SCAN+rVV10", "program": "dft", "known_error": "In our tests on 74 crystals, none a known magnet or with a U, 83 quadrupole couplings lay typically 10% from the measured ones, but small ones can be far off, and in four salts with nearly degenerate d orbitals Fe's Mössbauer splittings were mostly 1.6 to 3 times too large."}, "notes": ["The gradients are for atoms at rest. Vzz is the tensor's principal value of largest size. A coupling is the size of eQVzz/h, for the isotope's tabulated quadrupole moment Q (Stone, IAEA, INDC(NDS)-0833, 2021). A site's number counts its element's sites in the structure's order.", "The gradients are those of the magnetic state, whose order, uneven filling of the orbitals or slight distortion can give a site a gradient or an asymmetry that the structure's symmetry forbids. Where it makes a site's atoms differ, the largest is given. An NQR line leaves out the hyperfine field of that order, which would split it.", "The remaining notes are on the crystal's structure and ground state.", "Without a U, r²SCAN+rVV10 can turn an insulating oxide or halide with moments into a metal.", "r²SCAN+rVV10 can give a metal moments that are too large, or that the real one lacks, and can choose the wrong order."], "caution": "Some of these results are doubtful; see the notes after them.", "values": {"sites": {"Ag1": {"Vzz_1e21_V_per_m2": 1.15, "asymmetry": 0.54}, "Ag2": {"Vzz_1e21_V_per_m2": 1.69, "asymmetry": 0.54}, "Cl1": {"Vzz_1e21_V_per_m2": -17.7, "asymmetry": 0.01, "Vzz_axis": "at 89° to its shortest bond (to Ag)", "isotope": "35Cl", "quadrupole_coupling_size_MHz": 34.9, "highest_NQR_line_MHz": 17.5}, "Cl2": {"Vzz_1e21_V_per_m2": 54.8, "asymmetry": 0.02, "Vzz_axis": "towards a neighbouring Cl", "isotope": "35Cl", "quadrupole_coupling_size_MHz": 108, "highest_NQR_line_MHz": 54.2}, "Cl3": {"Vzz_1e21_V_per_m2": 21.0, "asymmetry": 0.56, "Vzz_axis": "at 28° to its shortest bond (to Ag)", "isotope": "35Cl", "quadrupole_coupling_size_MHz": 41.5, "highest_NQR_line_MHz": 21.8}}}, "structure": {"cell": {"a": 12.299, "b": 7.302, "c": 6.187, "beta": 103.02}, "sites": [["Ag", "2a", 0, 0, 0], ["Ag", "4f", 0.25, 0.25, 0.5], ["Cl", "4i", 0.1439, 0, 0.6185], ["Cl", "4i", 0.4398, 0, 0.3607], ["Cl", "8j", 0.1334, 0.2429, 0.1274]], "relaxed_in": "r²SCAN+rVV10", "starting_structure": "a calculated one from the Alexandria database"}, "ground_state": {"method": "r²SCAN+rVV10", "program": "dft", "energy_above_hull_meV_per_atom": 45, "magnetic_order": "ferrimagnetic"}, "notes_on_the_results": {"notes": ["By Löwdin's projections, Cl1's p orbital along the axis of Vzz holds 1.98 electrons, and the two across it 1.73 each on average; Cl2's p orbital along the axis of Vzz holds 1.06 electrons, and the two across it 1.97 each on average; Cl3's p orbital along the axis of Vzz holds 1.61 electrons, and the two across it 1.92 each on average. These counts move charge from anions to cations, so they compare only between sites with like neighbours, and to about 0.03 electron. In our tests such counts followed large changes of a gradient, but not always those of about 10%.", "At Ag1 and Ag2, a coarser mesh of k-points may change the gradient by up to a quarter, or by 0.04 × 10²¹ V/m² where it is small.", "The remaining notes are on the crystal's structure and ground state.", "The crystal's relaxation began in space group P-1 with 11 atoms in the primitive cell, and ended within 0.03 Å of the higher symmetry of space group C2/m.", "Against the structure on which the magnetic orders were first compared, the lowest one's relaxation strains the crystal by up to 10.1% and shifts atoms by up to 0.50 Å."]}, "run_times": {"this_property": ["r²SCAN+rVV10 single point with electric field gradients, 2 runs (11 atoms, spin-polarised): 31 s (324 k-points) and 71 s (840 k-points) on 16 vCPUs (Intel Xeon).", "r²SCAN+rVV10 single point (11 atoms, 324 k-points, spin-polarised): 57 s on 16 vCPUs (Intel Xeon).", "Together these used 42 vCPU-minutes."]}}